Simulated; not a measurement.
{"formula": "CuSc6Se3S2", "space_group": "C2/m", "property": "electric field gradients and quadrupole couplings", "method": {"name": "r²SCAN", "program": "dft", "known_error": "In our tests on 74 crystals, 83 quadrupole couplings of various elements lay typically 10% from the measured ones, and within 25% four times in five, though small ones can be far off."}, "notes": ["The gradients are for atoms at rest. Vzz is the tensor's principal value of largest size. A coupling is the size of eQVzz/h, for the isotope's tabulated quadrupole moment Q (Stone, IAEA, INDC(NDS)-0833, 2021). A site's number counts its element's sites in the structure's order."], "caution": "Some of these results are doubtful; see the notes after them.", "values": {"sites": {"Cu": {"Vzz_1e21_V_per_m2": 0.53, "asymmetry": 0.97, "Vzz_axis": "along b", "isotope": "63Cu", "quadrupole_coupling_size_MHz": 2.8, "highest_NQR_line_MHz": 1.61}, "Sc1": {"Vzz_1e21_V_per_m2": -2.22, "asymmetry": 0.09, "isotope": "45Sc", "quadrupole_coupling_size_MHz": 11.8, "highest_NQR_line_MHz": 2.53}, "Sc2": {"Vzz_1e21_V_per_m2": -2.31, "asymmetry": 0.05, "isotope": "45Sc", "quadrupole_coupling_size_MHz": 12.3, "highest_NQR_line_MHz": 2.64}, "Se1": {"Vzz_1e21_V_per_m2": 3.6, "asymmetry": 0.09}, "Se2": {"Vzz_1e21_V_per_m2": 2.23, "asymmetry": 0.86}, "S": {"Vzz_1e21_V_per_m2": -0.17, "asymmetry": 0.83, "isotope": "33S", "quadrupole_coupling_size_MHz": 0.29, "highest_NQR_line_MHz": 0.161}}}, "structure": {"cell": {"a": 6.555, "b": 11.335, "c": 6.605, "beta": 109.3}, "sites": [["Cu", "2a", 0, 0, 0], ["Sc", "4i", 0.2477, 0, 0.7693], ["Sc", "8j", 0.2388, 0.1623, 0.2301], ["Se", "2d", 0, 0.5, 0.5], ["Se", "4h", 0, 0.1703, 0.5], ["S", "4g", 0, 0.3341, 0]], "relaxed_in": "r²SCAN", "starting_structure": "a calculated one from the Alexandria database"}, "ground_state": {"method": "r²SCAN", "program": "dft", "energy_above_hull_meV_per_atom": 33, "magnetic_order": "none"}, "notes_on_the_results": {"notes": ["At Cu, a coarser mesh of k-points changes the gradient by 12%.", "By Löwdin's projections, Cu's d orbitals hold 9.61 electrons, and dxy + dx²−y² − (dxz + dyz)/2 − dz² is 0.00, with z along the axis of Vzz. These counts move charge from anions to cations, so they compare only between sites with like neighbours, and to about 0.03 electron. A positive imbalance makes Vzz more positive, but uneven p orbitals, which aren't counted, often outweigh it.", "At Sc1, Sc2, Se1, Se2 and S, a coarser mesh of k-points may change the gradient by up to a quarter, or by 0.04 × 10²¹ V/m² where it is small.", "Where the asymmetry is near 1, Vzz's sign and axis say little."]}, "run_times": {"this_property": ["r²SCAN single point with electric field gradients, 2 runs (12 atoms): 21 s (448 k-points) and 23 s (768 k-points) on 16 vCPUs (AMD EPYC).", "r²SCAN single point (12 atoms, 448 k-points): 24 s on 16 vCPUs (AMD EPYC).", "Together these used 18 vCPU-minutes."]}}